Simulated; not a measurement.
{"formula": "Ba3Ca2Ge2N6", "space_group": "C2/c", "property": "band gap under pressure", "method": {"name": "r²SCAN, from cells of slightly less and more volume with the shape and atoms relaxed, at 0 K", "program": "dft", "known_error": "In our tests of r²SCAN on nine mostly stiff crystals without moments, the gap's dE/d ln V was on average 1.0 eV from the measured one and its dE/dP 7 meV per GPa, though a soft crystal's error per GPa can be many times that."}, "notes": ["The remaining notes are on the crystal's structure and ground state.", "The gap in r²SCAN is typically 20 to 30% too narrow, by our tests."], "structure": {"cell": {"a": 10.241, "b": 6.894, "c": 13.647, "beta": 101.2}, "sites": [["Ba", "4e", 0, 0.1021, 0.25], ["Ba", "8f", 0.0571, 0.2373, 0.992], ["Ca", "8f", 0.152, 0.4325, 0.7187], ["Ge", "8f", 0.2194, 0.3584, 0.4181], ["N", "8f", 0.0547, 0.4653, 0.3682], ["N", "8f", 0.164, 0.0957, 0.6673], ["N", "8f", 0.2088, 0.081, 0.4432]], "relaxed_in": "r²SCAN", "starting_structure": "a guess, made by putting other elements into another crystal's structure, and relaxing or resizing it with learned potentials"}, "values": {"gap_slope_with_pressure_meV_per_GPa": 44.7, "gap_slope_with_log_volume_eV": -3.25, "least_direct_gap_slope_with_log_volume_eV": -2.69, "hydrostatic_bulk_modulus_GPa": 72.8}, "ground_state": {"method": "r²SCAN", "program": "dft", "energy_above_hull_meV_per_atom": 0, "band_gap_eV": 1.97, "magnetic_order": "none"}, "notes_on_the_results": {"notes": ["With 2% less and more volume (steps of 0.02 in ln V), and the shape and atoms relaxed, the pressure changes by +1.54 and −1.37 GPa, which is a bulk modulus of 72.8 GPa. Each 1% of volume changes a by 0.19%, b by 0.46% and c by 0.33%, and the angles too.", "The r²SCAN gap changes by +66 meV when squeezed and by −64 meV when stretched, so dE/d ln V is −3.25 eV and dE/dP is 44.7 meV per GPa.", "The least direct gap changes by +53 meV when squeezed and by −54 meV when stretched, so its dE/d ln V is −2.69 eV and its dE/dP is 37.0 meV per GPa."]}, "run_times": {"this_property": ["r²SCAN relaxation in a fixed cell, 9 runs (26 atoms, 100 k-points): from 31 s (3 steps) to 78 s (5 steps) on 16 vCPUs (Intel Xeon), summing to 7.7 min.", "r²SCAN single point with band energies, 3 runs (26 atoms, 24 k-points, bands at 44 k-points): 12 to 23 s each on 16 vCPUs (Intel Xeon), summing to 49 s.", "Together these used 2.3 vCPU-hours."]}}